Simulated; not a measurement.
{"formula": "La2Ir4SbAs3", "space_group": "P-4m2", "property": "plasma frequency and Fermi velocity", "method": {"name": "r²SCAN", "program": "The DFT code and BoltzTraP2 26.3.1", "known_error": "In our tests on 28 metals, its plasma frequencies missed the measured ones by 13% in the median and were mostly too high, most of all in the magnets Fe and FeSn, at 1.7 and 2.6 times the measured."}, "notes": ["BoltzTraP2 interpolated the bands from 252 irreducible k-points. The sums over the Fermi surface are at 300 K, without spin–orbit coupling. The plasma frequency is Drude's, unscreened. All electrons are taken to have one mean free path λ, which isn't calculated. Correlations that make electrons heavier are left out."], "structure": {"cell": {"a": 4.315, "c": 10.445}, "sites": [["La", "2g", 0, 0.5, 0.2418], ["Ir", "1a", 0, 0, 0], ["Ir", "1b", 0.5, 0.5, 0], ["Ir", "2g", 0, 0.5, 0.6329], ["Sb", "1c", 0.5, 0.5, 0.5], ["As", "1d", 0, 0, 0.5], ["As", "2g", 0, 0.5, 0.8659]], "relaxed_in": "r²SCAN", "starting_structure": "a calculated one from the Alexandria database"}, "values": {"plasma_frequency_eV": 3.21, "rms_fermi_velocity_1e5_m_per_s": 4.26, "resistivity_times_mean_free_path_1e-16_ohm_m2": 21.9, "lowest_plasma_frequency_eV": 3.19, "highest_plasma_frequency_eV": 3.22, "resistivity_times_mean_free_path_along_best_axis_1e-16_ohm_m2": 20.3, "resistivity_times_mean_free_path_along_worst_axis_1e-16_ohm_m2": 25.9}, "ground_state": {"method": "r²SCAN", "program": "dft", "energy_above_hull_meV_per_atom": 91, "magnetic_order": "none"}, "notes_on_the_results": {"notes": ["The plasma frequency is 3.22 eV in the ab plane and 3.19 along c, with a root mean square of 3.21. On their own k-mesh, these sums have 0.42 states per eV and atom at the Fermi level.", "The resistivity times λ is 20.3 × 10⁻¹⁶ Ω m² in the ab plane and 25.9 along c, with a harmonic mean of 21.9."]}, "run_times": {"this_property": ["r²SCAN single point with band energies (10 atoms, 256 k-points, bands at 50 k-points): 35 s on 4 vCPUs (AMD EPYC).", "r²SCAN single point with band energies, 4 runs (10 atoms, 256 k-points): from 18 s (bands at 115 k-points) to 43 s (bands at 320 k-points) on 16 vCPUs (AMD EPYC), summing to 1.8 min.", "BoltzTraP2, band interpolation and Boltzmann transport, 3 runs (10 atoms): from 3 s (6 bands, 50 irreducible k-points) to 3 s (6 bands, 252 irreducible k-points) on 4 vCPUs (AMD EPYC), summing to 9 s.", "Together these used 32 vCPU-minutes."]}}